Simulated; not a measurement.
{"formula": "AgMnInTe3", "space_group": "Cm", "property": "band gap", "method": {"name": "HSE06, without phonons or spin–orbit coupling, but for the values that name the coupling", "program": "dft", "known_error": "In our tests on eight chalcogenides of divalent manganese, HSE06 missed the measured gap by 0.3 eV on average, and was about 1 eV too narrow in the one oxide."}, "notes": ["Whether the gap is direct is judged in the zone of the magnetic cell, which is twice as large as the crystal's primitive cell and folds its bands.", "That is with the moments along c, and is only an estimate, since a magnet's band edges may be other states in the two methods.", "The remaining notes are on the crystal's structure and ground state.", "r²SCAN+rVV10 can choose the wrong magnetic order, or give one to a crystal that really has none."], "values": {"band_gap_eV": 1.35, "gap_type": "indirect, but nearly direct", "least_direct_gap_eV": 1.36, "band_gap_with_spin_orbit_eV": 1.29}, "structure": {"cell": {"a": 14.939, "b": 4.511, "c": 6.404, "beta": 115.21}, "sites": [["Ag", "2a", 0, 0, 0], ["Mn", "2a", 0.3362, 0, 0.3369], ["In", "2a", 0.6657, 0, 0.6827], ["Te", "2a", 0.17, 0, 0.4168], ["Te", "2a", 0.4946, 0, 0.7472], ["Te", "2a", 0.8357, 0, 0.1008]], "relaxed_in": "r²SCAN+rVV10", "starting_structure": "a calculated one, made by putting other elements into a structure from the Materials Project or the Crystallography Open Database and relaxing it with the learned potential PET-OMat"}, "ground_state": {"method": "r²SCAN+rVV10", "program": "dft", "energy_above_hull_meV_per_atom": 21, "band_gap_eV": 0.93, "band_gap_with_spin_orbit_eV": 0.86, "magnetic_order": "antiferromagnetic"}, "notes_on_the_results": {"notes": ["The gap with spin–orbit coupling is HSE06's, less the 0.06 eV that the coupling takes from the gap in r²SCAN+rVV10 on this structure."]}, "run_times": {"this_property": ["HSE06 single point with band energies (12 atoms, 24 k-points, bands at 5 k-points, spin-polarised): 2.4 min on 16 vCPUs (AMD EPYC).", "PBEsol+U single point (12 atoms, 8 k-points, spin-polarised): 11 s on 4 vCPUs (AMD EPYC).", "HSE06 single point (12 atoms, 24 k-points, spin-polarised): 8.5 min on 16 vCPUs (AMD EPYC).", "Together these used 2.9 vCPU-hours."]}}